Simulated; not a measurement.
{"formula": "Ba3Ce2ThBi6", "space_group": "C2/m", "property": "magnetic ground state among collinear orders", "method": {"name": "r²SCAN+rVV10", "program": "dft", "known_error": "On compounds of Ce, Yb and the actinides in our tests, it told rightly whether a magnet has a net moment or is an antiferromagnet in 29 of 41, and gave moments to 30 of 43 that have no magnetic order. Its competing phases and elements may have used any of our builds. Put on one zero, their energies agreed within 0.13 meV per atom in nine of ten, but about one magnetic run in fifty ended in another state."}, "notes": ["The moments are spins alone, and a site's is that within a sphere whose radius is about 0.4 of its atom's shortest bond.", "The values with spin–orbit coupling rest on a further run, with no atom moved and the spins started along c. All the others leave it out. A small change in Ce's spin doesn't show that the coupling matters little.", "r²SCAN leaves the 4f electron of trivalent Ce at the Fermi level, which can make an insulator a metal. A partly filled 4f shell has several states in r²SCAN, and a calculation can end in one that is up to 0.1 eV per atom above the lowest.", "The moment on Ce is the spin alone, without the orbital moment, which opposes the spin and is usually larger."], "caution": "Some of these results are doubtful; see the notes after them.", "structure": {"cell": {"a": 8.267, "b": 14.316, "c": 8.37, "beta": 109.22}, "sites": [["Ba", "2a", 0, 0, 0], ["Ba", "4g", 0, 0.3336, 0], ["Ce", "4h", 0, 0.1668, 0.5], ["Th", "2d", 0, 0.5, 0.5], ["Bi", "4i", 0.2371, 0, 0.7154], ["Bi", "8j", 0.2392, 0.3327, 0.7155]], "relaxed_in": "r²SCAN+rVV10", "starting_structure": "a calculated one from the Alexandria database"}, "values": {"magnetic_order": "antiferromagnetic", "kind_of_order_is_decided_in_this_method": true, "net_moment_μB_per_formula_unit": 0.0, "site_moments_μB": {"Ce": [0.71, -0.71]}, "with_spin_orbit": {"sizes_of_spin_moments_μB": {"Ce": 0.83}}, "without_it_on_the_same_k_points": {"sizes_of_spin_moments_μB": {"Ce": 0.72}}, "list_of_orders": [{"order": "the ground state's order (spins opposed in all of the Ce–Ce pairs at 4.73 Å and all at 8.44 Å)", "energy_meV_per_magnetic_atom": -22}, {"order": "spins opposed in all of the Ce–Ce pairs at 4.73 Å and none at 8.44 Å", "energy_meV_per_magnetic_atom": -20}, {"order": "spins opposed in 2/3 of the Ce–Ce pairs at 4.73 Å and none at 8.44 Å", "energy_meV_per_magnetic_atom": -15.5}, {"order": "spins opposed in 2/3 of the Ce–Ce pairs at 4.73 Å and all at 8.44 Å", "energy_meV_per_magnetic_atom": -14.6}, {"order": "no moments", "energy_meV_per_magnetic_atom": 0}]}, "ground_state": {"method": "r²SCAN+rVV10", "program": "dft", "energy_above_hull_meV_per_atom": 58}, "notes_on_the_results": {"notes": ["By their coarse meshes of k-points, the list's energies can be several meV off.", "Spins are opposed in all of the Ce–Ce pairs at 4.77 Å. The spins form alternating (010) layers, 2.4 to 4.8 Å apart. Only some starts reach its moments, and DFT often gives such a metal moments that the real one lacks, so this one's may not be real.", "This is the lowest state found from 12 collinear starts. The list's distances and energies, per Ce, are from rougher runs with fewer k-points, on the structure to which parallel spins first relaxed. With the two compared states relaxed and with the full k-points, this state lies 18.4 meV per Ce below parallel spins. The list leaves out further states, from −13.9 up.", "Parallel spins gain 6.3 meV per Ce over the state without moments, to which they first led, when they are relaxed from the opposed order's symmetrised structure and larger moments. The comparison of the orders is with that state.", "Spin–orbit coupling takes the ground state's density of states at the Fermi level from 0.29 to 0.48 per eV per atom."]}}